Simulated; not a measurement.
{"material": "anatase TiO₂ with 2 Ga for Ti and 2 Ta for Ti in 8 formula units, in the lowest arrangement found, stress-free", "wanted": "its permittivity, soft modes and gap, as a capacitor's dielectric", "series": ["anatase TiO₂ with 2 M for Ti and 2 Ta for Ti in 8 formula units, in the lowest arrangement found, stress-free: M changes", "anatase TiO₂ with 2 Ga for Ti in 8 formula units, made neutral, in the lowest arrangement found, stress-free: what makes it neutral changes", "anatase TiO₂ with 2 Ga for Ti and 2 M for Ti in 8 formula units, in the lowest arrangement found, stress-free: M changes", "anatase TiO₂ with n times 1 Ga for Ti and 1 Ta for Ti, in the lowest arrangement found, stress-free: the share changes"], "method": "Plane-wave PAW DFT in VASP 6.6.1 (a patched build, r10), at 0 K and without spin, in a neutral periodic cell, Ti₄Ga₂Ta₂O₁₆. It has a cutoff of 600 eV, mostly the GW potentials, a correction for Pulay stress, and 8 k-points, moved a quarter of a step off Γ. The learned potential PET-MAD relaxed all 15 distinct arrangements of the added and missing atoms. It then searched for distortions from 241 shaken starts, and PBEsol relaxed its lowest 4 minima and went on from the lowest. The arrangements had two searches, of which the second and longer favoured symmetric ones, and replaced the first only if PBEsol put it 3 meV per formula unit lower. As the cell repeats, its added Ga and Ta atoms form endless sheets of sites under 4 Å apart. Each functional relaxed the atoms and the lattice itself, and went on downhill wherever a vibration at Γ was unstable, alone or with a strain, whose stiffness was taken from the learned potential. So only distortions with this cell's period were tried. Force constants are by central differences: along all 69 directions in PBEsol, and along the soft and polar ones (14 in r²SCAN+rVV10 and 16 in the LDA) in the others, with PBEsol's between the rest. Optical permittivities and Born charges are by perturbation theory, which VASP doesn't have for meta-GGAs. So each permittivity that is labelled r²SCAN+rVV10 has that functional's structure and forces, but PBEsol's optical part and Born charges on that structure. For fields of 1 MV/cm, the atoms are relaxed at fixed strain under the field's forces on their zero-field Born charges, with the symmetry that the field leaves. Gaps are on a finer mesh through Γ. A hybrid's is for the r²SCAN+rVV10 structure, as PBEsol's gap there plus the hybrid's change from it on a coarse mesh. The dielectric-dependent hybrid is PBE0 with its share of exact exchange set to 1 over PBEsol's mean optical permittivity there. In r²SCAN+rVV10 the force on an atom of Ga has a numerical ripple as it crosses the real-space grid. That was measured by sliding the whole crystal rigidly, at one k-point, and taken off the force constants, though some of it remains in the structure and in the values in a field. ", "definitions": "Permittivities are relative and at fixed strain, for one domain with classical ions at 0 K, and have no part from moving walls, hopping defects or carriers. a, b and c are the conventional axes of the ideal anatase structure, as this cell deforms them. Where it shears them, values along a, b and c are along the three perpendicular directions that lie nearest to them. A mean is a third of the trace. A numerical range is for every force constant being 0.1 eV/Å² stiffer or softer, and a permittivity is given as over a value where a direction that carries a dipole is too flat to resolve. The permittivity between two fields is the change in electric displacement over the change in field, each applied to the relaxed cell. An axis's soft mode is the lowest transverse vibration that gives at least a tenth of the ions' permittivity along it, or else the one that gives most. Where several give about a tenth, a slight change in the forces can change which that is. A negative frequency is an imaginary one. A polar distortion is one that allows a polarisation which the ions on their ideal sites wouldn't, and may be only a dopant's off-centring. Shifts are from the nearest ideal sites, less the anions' mean shift. Their polarisation has no part from the electrons, and includes that of the atoms that move around a dopant or vacancy, which isn't ferroelectricity. Space groups hold within 0.012 Å, and coordinations are Hoppe's effective ones. A cell's framework is the bonds of the cations on Ti's sites, up to 1.3 times each one's mean length. The cell counts as its phase while it keeps most of the ideal framework's bonds, gains few others, and keeps roughly its shape, so it may be tilted, distorted, or rebuilt around a dopant.", "known_errors": ["Against measurements, where the first method is judged by marks that were set beforehand. In these checks alone, a cell with any polar distortion counts as having a 1/ε of 0, since none of the measured crystals is ferroelectric.", "1/ε of rutile, anatase, SnO₂ and GeO₂ at room temperature, in r²SCAN+rVV10, PBEsol and the LDA: 7 values are off by a mean 27%, 31% and 21%, or with signs −23%, −31% and −19% (mark 20%). That misses.", "1/ε of rutile, titanates and BaZrO₃ under 50 K, in r²SCAN+rVV10, PBEsol and the LDA: 6 values are off by a mean 32%, 49% and 31%, or with signs −27%, −49% and −2.7% (mark 20%). That misses.", "1/ε between undoped oxides or their axes, in r²SCAN+rVV10, PBEsol and the LDA: 20 changes are off by 23%, 24% and 26% of their mean size (mark 50%); the sign is right in 20, 20 and 20 of 20 (mark 80%). That passes. Scored again afterwards, with each polar cell's own permittivity: 20 changes are off by 24%, 26% and 26% of their mean size; the sign is right in 20, 19 and 20 of 20.", "1/ε with doping or alloying, in rutile, perovskites and MgO, where Al in rutile has only a sign, in r²SCAN+rVV10, PBEsol and the LDA: 7 changes are off by 132%, 122% and 136% of their mean size (mark 50%); the sign is right in 8, 5 and 7 of 10 (mark 80%). That misses. Scored again afterwards, with each polar cell's own permittivity: 7 changes are off by 62%, 72% and 63% of their mean size; the sign is right in 8, 6 and 7 of 10.", "SrTiO₃'s permittivity between ±1 MV/cm at room temperature, from a fit that is probably extrapolated, and which of two directions in rutile a field lowers more, in r²SCAN+rVV10, PBEsol and the LDA: 1 value is off by 39%, 54% and 17%, or with signs 39%, 54% and 17% (mark 30%); the sign is right in 1, 1 and 1 of 1 (mark 100%). That misses.", "Undoped oxides' soft modes at room temperature, in r²SCAN+rVV10, PBEsol and the LDA: 11 values are off by a mean 17%, 27% and 15%, or with signs −14%, −27% and −9% (mark 15%). That misses.", "Undoped oxides' lattice constants at room temperature, in r²SCAN+rVV10, PBEsol and the LDA: 12 values are off by a mean 0.2%, 0.3% and 1.2%, or with signs −0.2%, −0.3% and −1.2% (mark 0.5%). That passes.", "Undoped oxides' optical permittivity, which for the first method is PBEsol's on its structure, in r²SCAN+rVV10, PBEsol and the LDA: 7 values are off by a mean 15%, 16% and 15%, or with signs 15%, 16% and 15% (mark 10%). That misses.", "Undoped oxides' gaps, mostly optical ones, in HSE06, the dielectric-dependent hybrid, r²SCAN+rVV10, PBEsol and the LDA: 18 values are off by a mean 8%, 6%, 29%, 42% and 40%, or with signs −2.6%, 3.0%, −29%, −42% and −40% (mark 10%); 11 changes are off by 38%, 20%, 38%, 48% and 43% of their mean size (mark 50%); the sign is right in 10, 11, 10, 9 and 10 of 11 (mark 80%). That passes.", "A ferroelectric cell's permittivity is that of one frozen domain. So a dopant or strain that makes it more polar can lower it here, and yet raise it at room temperature, by bringing the Curie point nearer. No such permittivity has a check against measurements.", "A finer k-mesh moved a soft mode's force constant by up to 0.1 eV/Å² in rutile, anatase and SrTiO₃, which is about 3% of a permittivity of 100, and 30% of one of 1,000. Equivalent axes can differ by as much. Four cases were repeated whole on finer meshes, which moved their gaps by under 1%.", "In the first 63 repeats in Quantum ESPRESSO, with other potentials, PBEsol's 1/ε differed by a median 3%. Soft crystals differed more: KTaO₃'s permittivity was about 330 here and 2,500 there, and BaO's 109 and 75.", "A doped cell is one arrangement, and not an average over them. So the arrangement, and the cell's shape, can decide the sign of a change, and of a trend with the share.", "The learned potential slightly favours polar forms. Of the first 135 cells that were searched again from another seed, two ended lower, by 1 and 4 meV per formula unit. "], "static_permittivity_along_a_b_c": {"r²SCAN+rVV10": [35.1, 36.4, 19.1], "PBEsol": [37.7, 39.5, 19.8], "LDA": [31.8, 33.5, 19.1]}, "mean_static_permittivity": {"r²SCAN+rVV10": 30.2, "PBEsol": 32.3, "LDA": 28.1}, "optical_permittivity_along_a_b_c": {"PBEsol on the r²SCAN+rVV10 structure": [5.57, 5.72, 5.28], "PBEsol": [5.55, 5.71, 5.27], "LDA": [5.56, 5.73, 5.27]}, "along b (the most polarisable axis in PBEsol)": {"static_permittivity's_numerical_range": {"r²SCAN+rVV10": [35.9, 36.9], "PBEsol": [38.9, 40.1], "LDA": [33.1, 33.9]}, "permittivity_between_fields_of_±1_MV_per_cm": {"r²SCAN+rVV10": 36.2, "PBEsol": 39.2, "LDA": 33.5}, "polarisation_gained_in_each_field_uC_per_cm2": {"r²SCAN+rVV10": [3.12, 3.12], "PBEsol": [3.38, 3.38], "LDA": [2.88, 2.88]}, "energy_stored_in_each_field_J_per_cm3": {"r²SCAN+rVV10": [1.55, 1.55], "PBEsol": [1.68, 1.68], "LDA": [1.43, 1.43]}}, "soft_mode_along_a_b_c_per_cm": {"r²SCAN+rVV10": [193, 139, 333], "PBEsol": [183, 131, 315], "LDA": [264, 142, 321]}, "its_share_of_the_ions'_permittivity": {"r²SCAN+rVV10": [0.12, 0.15, 0.26], "PBEsol": [0.1, 0.2, 0.14], "LDA": [0.57, 0.13, 0.14]}, "the_cell's_lowest_and_highest_optical_vibration_per_cm": {"PBEsol": [56, 848]}, "gap_eV": {"r²SCAN+rVV10": 2.75, "PBEsol": 2.35, "LDA": 2.34, "HSE06": 3.9, "dielectric-dependent hybrid": 4.0}, "dielectric-dependent_hybrid's_share_of_exact_exchange": 0.181, "space_group": {"r²SCAN+rVV10": "C2/m", "PBEsol": "C2/m", "LDA": "C2/m"}, "a_b_c_A": {"r²SCAN+rVV10": [3.797, 3.778, 9.773], "PBEsol": [3.798, 3.771, 9.839], "LDA": [3.768, 3.741, 9.764]}, "angles_deg": {"r²SCAN+rVV10": [90.0, 89.9, 90.0], "PBEsol": [90.0, 89.9, 90.0], "LDA": [90.0, 89.8, 90.0]}, "volume_per_formula_unit_A3": {"r²SCAN+rVV10": 35.04, "PBEsol": 35.23, "LDA": 34.4}, "mean_polar_shift_of_Ti_along_a_b_c_A": {"r²SCAN+rVV10": [0.0, 0.0, 0.0], "PBEsol": [0.0, 0.0, 0.0], "LDA": [0.0, 0.0, 0.0]}, "what_explains_them_in_r²SCAN+rVV10": {"by_element": {"Ti": {"mean_bond_A": 1.948, "shortest_bond_A": 1.883, "coordination": 5.9, "largest_shift_A": 0.07, "mean_PBEsol_born_charge_along_a_b_c_e": [6.39, 6.6, 4.97]}, "Ga": {"mean_bond_A": 1.971, "shortest_bond_A": 1.931, "coordination": 5.9, "largest_shift_A": 0.03, "mean_PBEsol_born_charge_along_a_b_c_e": [3.98, 3.8, 3.98]}, "Ta": {"mean_bond_A": 1.971, "shortest_bond_A": 1.917, "coordination": 5.9, "largest_shift_A": 0.06, "mean_PBEsol_born_charge_along_a_b_c_e": [5.76, 6.02, 6.63]}, "O": {"largest_shift_A": 0.08, "mean_PBEsol_born_charge_along_a_b_c_e": [-2.82, -2.88, -2.57]}}, "framework's_bonds": {"ideal": 48, "lost": 0, "new": 0}, "valence_edge": {"over_the_mean_potential_at_the_oxygen_cores_eV": 122.18, "elements'_shares": {"O": 0.97}}, "conduction_edge": {"over_the_mean_potential_at_the_oxygen_cores_eV": 124.93, "elements'_shares": {"Ti": 0.98}}}, "changes": {"from": "anatase TiO₂, stress-free", "1000 over the mean static permittivity": {"r²SCAN+rVV10": 12.1, "PBEsol": 11.6, "LDA": 13.1, "methods_agree_on_the_sign": "yes"}, "the permittivity between fields of ±1 MV/cm along the most polarisable axis": {"r²SCAN+rVV10": -21.1, "PBEsol": -23.4, "LDA": -19.6, "methods_agree_on_the_sign": "yes"}, "the gap, in eV": {"r²SCAN+rVV10": 0.2, "PBEsol": 0.21, "LDA": 0.23, "HSE06": 0.21, "dielectric-dependent hybrid": 0.5, "methods_agree_on_the_sign": "yes"}}, "second_code": {"method": "PBEsol in Quantum ESPRESSO 7.5, with PseudoDojo's norm-conserving potentials at 100 Ry, on VASP's PBEsol structure and k-points. It has its own optical permittivity, Born charges and forces, with the ions free only along VASP's responses to fields. A negative inverse means that this structure is unstable there.", "1000_over_each_principal_static_permittivity": {"VASP": [25.3, 26.5, 50.6], "Quantum ESPRESSO": [26.1, 27.3, 49.4]}, "mean_optical_permittivity": {"VASP": 5.51, "Quantum ESPRESSO": 5.47}, "its_pressure_less_VASP's_GPa": -1.1}, "r²SCAN+rVV10_structure": {"cell_A": [[3.797, 3.778, 0.004], [3.797, -3.778, 0.004], [-0.009, 0.0, -9.773]], "fractional_positions": {"Ti": "0.0064 0.4928 0.5046; 0.4928 0.0064 0.5046; 0.2572 0.7436 0.7454; 0.7436 0.2572 0.7454", "Ga": "0.2541 0.2541 0.2502; 0.4959 0.4959 0.9998", "Ta": "0.0040 0.0040 0.9951; 0.7460 0.7460 0.2549", "O": "0.0036 0.4996 0.2995; 0.0014 0.4991 0.7057; 0.0014 0.0014 0.7900; 0.4996 0.0036 0.2995; 0.2483 0.2483 0.0447; 0.2487 0.2487 0.4628; 0.4991 0.0014 0.7057; 0.9989 0.9989 0.2051; 0.2509 0.7486 0.5443; 0.2504 0.7464 0.9505; 0.5013 0.5013 0.7872; 0.7486 0.2509 0.5443; 0.7511 0.7511 0.0449; 0.7486 0.7486 0.4600; 0.7464 0.2504 0.9505; 0.5017 0.5017 0.2053"}}, "run_times": ["a search with the learned potential PET-MAD (24 atoms): 101 s on 16 vCPUs (AMD EPYC).", "a search with the learned potential PET-MAD (24 atoms): 88 s on 32 vCPUs (Intel Xeon).", "PBEsol permittivity and Born charges by perturbation theory in Quantum ESPRESSO (24 atoms): 1,859 s on 16 vCPUs (AMD EPYC).", "PBEsol forces on displaced atoms in Quantum ESPRESSO, 3 runs (24 atoms): 239 to 392 s each on 16 vCPUs (AMD EPYC, Intel Xeon)."]}